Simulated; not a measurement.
{"material": "amorphous Si₁₄As₉Te₇₁S₆", "family": "selector and phase-change alloys", "design": {"base": "Te", "second": "S", "second_percent": 6, "third": "As", "third_percent": 9, "fourth": "Si", "fourth_percent": 14}, "nominal_atomic_percent": {"As": 9.0, "S": 6.0, "Si": 14.0, "Te": 71.0}, "method": "One cell of this glass, which learned potentials quenched from the melt and DFT then relaxed. One cell's values scatter about the glass's. The melts were cooled under a load, which was chosen to bring six trial glasses near their measured densities. So fast a quench leaves more disorder than a real glass has, and the composition may really crystallise or unmix. VASP then calculated the cells in r²SCAN+rVV10 at one k-point, without spin. A learned potential proposes how the ions follow a strain or a field, and directions in which it slides are pinned. That can leave one cell's modulus a fifth too high. The moduli are Voigt's averages, an upper bound. Neighbours are counted within 0.4 Å of the sum of their covalent radii but not across four-membered rings, and their means are over the atoms. The mean bond length averages each kind of bond's median. The formation energy is from the elements' crystals and molecules, with no correction. The electrons' responses are plain r²SCAN's. The spectrum is of independent electrons on a finer mesh, with the empty bands raised by HSE06's shift. Tauc's line is fitted where α is 100,000 to 400,000 per cm. The index is at 1550 nm, from that spectrum alone. The index leaves out the defects' absorption, below the Tauc gap or under 0.25 eV in r²SCAN. A nearly gapless cell's index can be a fifth from the others'.", "check_against_measurements": {"summary": "Against measurements on chalcogenide films and glasses, this method's mean error, and its root-mean-square error in a change, were: density 3% low and 4% (32 cases, and 1 with no value); Young's modulus 14% low and 20% (32 cases); index 7% high and 11% (18 cases); dielectric constant κ 4% high and 24% (8 cases, and 2 with no value); Tauc gap 22% low and 29% (27 cases). Over amorphous materials of all sorts, they were 1% high and 2% for 50 bond lengths, and 1% high and 13% for 53 coordination numbers. Between like materials the Tauc gap did no better than predicting no change. There were too few cases to judge dielectric constant κ. No formation energy or thermal conductivity was compared.", "properties": {"density": {"bar": "met", "least_change_taken_as_resolved": "10%"}, "Young's modulus": {"bar": "missed, with an error in a change of 20%, against a bar of 13% and 44% for predicting no change", "least_change_taken_as_resolved": "22%"}, "refractive index": {"bar": "missed, with an error in a change of 11%, against a bar of 3.5% and 22% for predicting no change", "least_change_taken_as_resolved": "13%"}, "mean bond length": {"bar": "missed, with an error in a change of 2.7% among films, against a bar of 2% and 22% for predicting no change", "least_change_taken_as_resolved": "4%"}, "mean coordination number": {"bar": "missed, with an error in a change of 13% (15% among films), against a bar of 10% and 69% for predicting no change", "least_change_taken_as_resolved": "17%"}}, "failed": {"Tauc gap, between like materials": "an error in a change of 29%, against a bar of 9% and 24% for predicting no change"}}, "atoms_in_the_cell": {"As": 10, "S": 6, "Si": 14, "Te": 72}, "density_g_per_cm3": 4.977, "youngs_modulus_gpa": 17.974, "mean_coordination": 2.51, "mean_bond_length_angstrom": 2.631, "formation_energy_ev_per_atom": 0.023, "refractive_index": 3.981, "tauc_gap_ev": 0.77, "bulk_modulus_gpa": 14.091, "shear_modulus_gpa": 6.981, "hse06_gap_between_levels_at_gamma_ev": 0.305, "failures": ["It gave no response to a field. Its gap in r²SCAN is under 0.25 eV, which is too narrow for a finite field."], "structure_from_the_learned_potential": {"cubic_cell_side_angstrom": 15.057, "positions_angstrom": {"As": [[10.18, 14.956, 15.045], [8.529, 13.668, 13.692], [4.441, 10.545, 6.324], [9.648, 5.36, 14.61], [0.257, 7.226, 6.5], [9.694, 11.521, 14.065], [1.263, 5.072, 9.979], [4.591, 4.083, 0.409], [0.53, 13.047, 6.31], [6.15, 6.818, 5.533]], "S": [[11.919, 5.093, 1.838], [9.889, 9.155, 11.302], [2.577, 1.439, 10.364], [4.939, 6.712, 9.002], [11.806, 8.577, 5.898], [13.834, 2.832, 0.466]], "Si": [[13.266, 3.594, 7.705], [2.907, 0.701, 13.879], [9.028, 8.43, 13.135], [13.1, 10.272, 5.511], [13.193, 4.857, 0.078], [12.961, 7.101, 6.981], [6.444, 7.552, 7.761], [12.945, 3.281, 2.356], [6.326, 9.86, 7.664], [7.836, 8.33, 4.754], [4.603, 1.837, 10.893], [5.483, 4.653, 9.109], [10.742, 11.023, 11.956], [2.126, 14.968, 11.802]], "Te": [[3.75, 13.013, 11.622], [14.697, 3.86, 11.575], [8.153, 6.131, 12.588], [7.796, 14.727, 2.686], [13.485, 10.711, 3.059], [13.012, 1.424, 6.367], [5.624, 14.061, 6.322], [7.032, 9.902, 13.754], [11.77, 5.039, 13.075], [0.58, 12.451, 14.846], [10.61, 12.659, 10.018], [8.608, 1.071, 6.202], [3.13, 9.249, 9.256], [0.248, 0.189, 7.718], [14.702, 3.671, 4.097], [11.725, 5.005, 6.285], [4.937, 1.001, 1.759], [0.288, 7.598, 9.801], [6.041, 1.411, 8.845], [7.747, 5.907, 2.26], [3.986, 8.246, 5.162], [10.563, 8.297, 0.027], [14.378, 14.821, 14.046], [0.898, 9.497, 3.113], [0.173, 6.265, 0.178], [4.878, 4.232, 11.522], [9.76, 6.964, 3.897], [8.303, 2.76, 14.549], [0.859, 1.021, 3.578], [8.102, 14.939, 10.23], [6.985, 9.487, 2.666], [14.783, 14.505, 11.297], [9.445, 12.904, 4.126], [10.752, 0.963, 8.065], [2.105, 13.513, 4.254], [3.39, 4.887, 2.583], [2.799, 14.096, 0.737], [8.785, 6.934, 8.385], [5.31, 0.415, 12.885], [1.689, 11.41, 10.222], [0.138, 6.929, 3.778], [13.469, 14.66, 2.877], [11.363, 1.443, 3.002], [2.345, 3.113, 14.278], [12.067, 12.353, 6.4], [11.645, 12.736, 0.334], [5.694, 12.003, 4.482], [9.509, 10.805, 2.384], [2.902, 10.207, 14.674], [5.097, 6.559, 14.565], [3.67, 8.123, 1.315], [12.64, 7.106, 9.483], [13.993, 8.523, 13.807], [6.842, 13.201, 0.603], [4.149, 3.338, 7.515], [8.601, 9.98, 6.523], [3.876, 2.4, 3.829], [11.457, 0.605, 12.837], [0.673, 4.062, 7.611], [12.878, 11.372, 9.017], [13.226, 10.99, 12.168], [12.473, 3.031, 10.031], [7.896, 13.205, 7.819], [0.168, 9.849, 6.809], [8.009, 3.687, 5.653], [9.223, 2.157, 11.989], [8.005, 4.264, 8.777], [6.596, 11.13, 9.807], [5.376, 9.22, 11.588], [8.303, 3.255, 2.76], [2.488, 13.179, 8.111], [1.472, 8.839, 12.682]]}}, "structure_relaxed_by_dft": {"cubic_cell_side_angstrom": 15.198, "positions_angstrom": {"As": [[10.276, 14.98, 15.179], [8.592, 13.764, 13.783], [4.203, 10.43, 7.064], [9.678, 5.384, 14.706], [0.324, 7.291, 6.651], [9.747, 11.628, 14.209], [1.194, 4.812, 10.169], [4.77, 4.139, 0.264], [0.999, 13.1, 6.205], [6.159, 6.896, 5.786]], "S": [[12.085, 5.129, 1.88], [10.042, 9.251, 11.416], [2.61, 1.51, 10.425], [5.222, 6.853, 9.41], [11.886, 8.548, 6.127], [14.0, 2.963, 0.375]], "Si": [[13.448, 3.431, 7.678], [2.935, 0.844, 13.964], [9.202, 8.539, 13.255], [13.146, 10.239, 5.634], [13.282, 4.979, 0.048], [13.151, 7.057, 7.039], [6.604, 7.627, 7.994], [13.067, 3.278, 2.246], [6.401, 9.934, 7.947], [7.784, 8.435, 4.901], [4.646, 1.884, 10.95], [5.624, 4.77, 9.302], [10.817, 11.148, 12.08], [2.125, 0.013, 11.899]], "Te": [[3.78, 13.263, 11.717], [14.615, 3.636, 11.644], [8.225, 6.276, 12.722], [8.173, 14.911, 2.444], [13.42, 10.477, 3.12], [13.175, 1.278, 6.268], [5.709, 14.4, 6.534], [7.233, 10.028, 13.934], [11.815, 5.059, 13.192], [0.514, 12.705, 15.017], [10.67, 12.806, 10.136], [8.673, 1.084, 6.207], [3.116, 9.403, 9.379], [0.247, 15.152, 7.644], [14.873, 3.369, 4.09], [12.054, 4.929, 6.175], [5.124, 0.99, 1.78], [0.194, 7.272, 10.095], [6.185, 1.535, 8.923], [7.867, 5.994, 2.357], [3.954, 8.312, 5.523], [10.713, 8.546, 0.036], [14.39, 14.997, 14.138], [0.808, 9.538, 3.193], [0.093, 6.411, 0.112], [4.957, 4.25, 11.685], [9.788, 7.167, 4.014], [8.346, 2.97, 14.594], [0.977, 1.264, 2.753], [8.107, 15.023, 10.299], [6.83, 9.576, 2.855], [14.986, 14.527, 11.368], [9.2, 12.935, 4.143], [10.902, 0.844, 7.955], [2.784, 13.954, 4.349], [4.048, 5.0, 2.612], [2.765, 14.385, 0.713], [8.955, 6.969, 8.541], [5.327, 0.449, 12.966], [1.635, 11.643, 10.31], [0.274, 6.965, 3.944], [13.692, 14.818, 2.191], [11.551, 1.361, 2.811], [2.403, 3.262, 14.439], [12.111, 12.338, 6.476], [11.652, 12.801, 0.538], [5.119, 12.407, 4.652], [9.295, 10.851, 2.316], [2.889, 10.356, 14.764], [5.171, 6.71, 14.78], [3.257, 8.118, 1.136], [12.738, 6.984, 9.548], [14.066, 8.76, 13.954], [6.827, 13.454, 0.545], [4.295, 3.548, 7.632], [8.543, 10.189, 6.593], [3.749, 2.419, 3.655], [11.544, 0.506, 12.897], [0.722, 3.953, 7.732], [12.894, 11.414, 9.118], [13.29, 11.222, 12.326], [12.489, 2.774, 9.933], [7.99, 13.349, 7.923], [0.087, 9.893, 6.963], [8.133, 3.726, 5.683], [9.303, 2.07, 12.149], [8.132, 4.315, 8.919], [6.723, 11.334, 9.995], [5.495, 9.499, 11.822], [8.585, 3.383, 2.856], [2.665, 13.4, 8.278], [1.406, 9.079, 12.774]]}}, "run_times": ["melt and quench on a learned NEP in LAMMPS, and an anneal on PET-MAD-S 1.6, 6 runs (97 to 102 atoms): 667 to 795 s each on 4 vCPUs (Intel Xeon).", "r²SCAN+rVV10 relaxation in VASP, 6 runs (97 to 102 atoms): 518 to 2,315 s each on 16 vCPUs (AMD EPYC, Intel Xeon).", "a step, with no result, 4 runs: 81 to 137 s each on 16 vCPUs (AMD EPYC, Intel Xeon).", "r²SCAN+rVV10 elastic constants in VASP, 6 runs (97 to 102 atoms): 1,099 to 2,087 s each on 16 vCPUs (AMD EPYC, Intel Xeon).", "HSE06 levels in VASP, 4 runs (97 to 102 atoms): 210 to 307 s each on 16 vCPUs (AMD EPYC, Intel Xeon).", "r²SCAN optical spectrum in VASP, 4 runs (97 to 102 atoms): 507 to 1,068 s each on 16 vCPUs (AMD EPYC, Intel Xeon)."]}